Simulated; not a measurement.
{"formula": "K2Na(CO3)(HCO3)·2H2O", "space_group": "Pnma", "property": "effective masses", "method": {"name": "r²SCAN+rVV10 without spin–orbit coupling or phonons, as the bare bands' conductivity masses, averaged over each edge's carriers at 300 K", "program": "The DFT code and BoltzTraP2 26.3.1", "known_error": "We have no test on bands as narrow as its holes', whose masses depend strongly on the functional, and whose real carriers often hop as small polarons, while in our tests the electrons' masses of 12 semiconductors were 8% off HSE06's."}, "notes": ["A carrier's mass is the harmonic mean over directions.", "The distance to the next band is the least at one k-point, among the states within 0.1 eV of the edge.", "A density-of-states mass gives the effective density of states at 300 K, and can lie under the conductivity mass where a band isn't parabolic.", "Values are capped at 50 mₑ. A heavier mass is only rough, and the interpolation's noise can make it far too light.", "The remaining notes are on the crystal's structure and ground state.", "The gap in r²SCAN+rVV10 is typically 20 to 30% too narrow, by our tests."], "structure": {"cell": {"a": 9.144, "b": 7.772, "c": 11.396}, "sites": [["K", "8d", 0.1984, 0.0115, 0.1174], ["Na", "4c", 0.4667, 0.25, 0.8376], ["H", "4c", 0.4983, 0.25, 0.5346], ["H", "8d", 0.0388, 0.622, 0.703], ["H", "8d", 0.0966, 0.113, 0.3804], ["C", "4c", 0.1668, 0.25, 0.8572], ["C", "4c", 0.3415, 0.25, 0.3748], ["O", "4c", 0.0202, 0.25, 0.8739], ["O", "4c", 0.2085, 0.25, 0.7517], ["O", "4c", 0.234, 0.25, 0.4476], ["O", "4c", 0.249, 0.25, 0.9458], ["O", "4c", 0.32, 0.25, 0.2633], ["O", "4c", 0.4751, 0.25, 0.4127], ["O", "8d", 0.0241, 0.0414, 0.34]], "relaxed_in": "r²SCAN+rVV10", "starting_structure": "a calculated one from the Materials Project"}, "values": {"electron_mass_mₑ": 0.61, "electron_masses_by_direction_mₑ": {"along b": 0.57, "along a": 0.61, "along c": 0.64}, "electron_density_of_states_mass_mₑ": 0.6, "effective_density_of_conduction_states_at_300_K_per_cm3": 1.2e+19, "conduction_bottom_at": "Γ", "distance_to_the_next_conduction_band_eV": 0.76, "hole_mass_mₑ": 20, "hole_masses_by_direction_mₑ": {"along a": 13, "along c": 14, "along b": "over 50"}, "hole_density_of_states_mass_mₑ": 17, "effective_density_of_valence_states_at_300_K_per_cm3": 1.8e+21, "valence_top_at": "Γ", "distance_to_the_next_valence_band_eV": 0.0}, "ground_state": {"method": "r²SCAN+rVV10", "program": "dft", "energy_above_hull_meV_per_atom": 2, "magnetic_order": "none"}, "notes_on_the_results": {"notes": ["Holes, whose edge lies at Γ: 13.2 mₑ along a, 14.3 along c and 160 along b, with a harmonic mean of 19.7. Their density-of-states mass, with all bands and valleys, is 17.3 mₑ. At the edge's own wavevector, the next band lies 0.01 eV lower. Among the states within 0.1 eV of the edge, that vertical distance falls to zero."]}, "run_times": {"this_property": ["r²SCAN+rVV10 single point with band energies, 7 runs (72 atoms, 18 k-points): from 11 s (bands at 1 k-point) to 1.9 min (bands at 320 k-points) on 16 vCPUs (AMD EPYC), summing to 6.8 min.", "BoltzTraP2, band interpolation and Boltzmann transport (72 atoms, 6 bands, 267 irreducible k-points): 6 s on 4 vCPUs (AMD EPYC).", "Together these used 1.8 vCPU-hours."]}}